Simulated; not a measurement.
{"formula": "Cu2MgSiSe2S2", "space_group": "Fmm2", "property": "point defect", "of": {"defect": "Al on Mg's site"}, "method": {"name": "DD-RSH-CAM supercell at one k-point, with the atoms held where r²SCAN left them after a search in PBEsol, and corrected for its size", "program": "VASP 6.6.1, with our DFT code for the band gap and the permittivities, and pydefect 0.10.1 for the correction", "known_error": "Seventeen donors' levels were 0.19 eV from measured ones on average, but the six deeper than 0.1 eV were 0.4 off and the worst 1.7."}, "notes": ["Charges from +1 to −1 were calculated, in a supercell of 48 atoms whose images lie 10.2 Å apart. There, at one mean-value k-point, away from Γ, VASP relaxed eleven defect structures with PBEsol, and then, with r²SCAN, the best at each charge that the defect held. A relaxation stops, often at its first step in the second functional, once it is predicted to gain under 4 meV more in the first or 8 meV in the second, and that gain is counted. One that runs out of steps may have up to 50 meV left. The size correction (after Kumagai and Oba) uses a static permittivity of 8.5 to 8.9 by axis.", "Only the nearest neighbours are listed, so longer bonds may be left out.", "The remaining notes are on the crystal's structure and ground state.", "r²SCAN puts Cu's and Ag's filled d levels too high, so such a compound's gap is typically 0.6 to 1.1 eV too narrow, and can close."], "caution": "Some of these results are doubtful; see the notes after them.", "values": {"host_band_gap_eV": 3.0, "stable_charges": [1, 0, -1], "further_charges_may_be_stable": true, "transition_levels": [{"charges": "+1/0", "above_valence_band_eV": 2.39, "below_conduction_band_eV": 0.61}, {"charges": "0/-1", "above_valence_band_eV": 2.66, "below_conduction_band_eV": 0.34}]}, "structure": {"cell": {"a": 7.811, "b": 7.832, "c": 10.548}, "sites": [["Cu", "8b", 0.25, 0.25, 0], ["Mg", "4a", 0, 0, 0.2234], ["Si", "4a", 0, 0, 0.7328], ["Se", "8c", 0, 0.2318, 0.864], ["S", "8d", 0.2214, 0, 0.6101]], "relaxed_in": "r²SCAN", "starting_structure": "a calculated one from the Open Quantum Materials Database"}, "ground_state": {"method": "r²SCAN", "program": "our DFT code", "energy_above_hull_meV_per_atom": 25, "magnetic_order": "none"}, "notes_on_the_results": {"notes": ["VASP then ran DD-RSH-CAM on four of the defect's structures and on the perfect cell, with the atoms held. Those are the states that were stable in r²SCAN or might become so, and the hybrid hasn't tested any other charge. The valence-band top is the perfect cell's highest level, moved by r²SCAN's step from its k-point to the true top, and the gap of 3.0 eV is DD-RSH-CAM's by our DFT code. DD-RSH-CAM's share of exact exchange falls from 100% at short range to 15% at long range, which is the inverse of the crystal's electronic permittivity, and is half way between at 0.4 Å. In our tests DD-RSH-CAM gives Cu₂O its measured gap, but makes those of CuCl, CuBr and CuI 0.5 to 0.8 eV too wide.", "As the Fermi level rises through the gap, the defect's charge goes from +1 to 0, then −1. (+1/0) lies 2.39 eV above the valence-band top and 0.61 eV below the conduction-band bottom. (0/−1) lies 2.66 eV above the valence-band top and 0.34 eV below the conduction-band bottom.", "Counting from the valence-band top, the study from r²SCAN's energies, in HSE06's gap of 2.4 eV, has (+1/0) at 1.93 eV. That puts (+1/0) 0.48 eV below HSE06's conduction-band bottom. That study's energy at a charge of 0 isn't plain r²SCAN's, whose self-interaction tends to spread a carrier. The trapped electron's energy is taken from its orbital, as calculated in the same structure without that carrier. Not all of that study's levels are settled.", "At a charge of +1, it has 2 S at 2.35 Å and 2 Se at 2.44 Å, where Mg had 2 S at 2.48 Å and 2 Se at 2.57 Å. At a charge of 0, with one unpaired electron and 35% of the atoms' spin on one Al, it has 2 S at 2.38 Å and 2 Se at 2.53 Å, where Mg had 2 S at 2.48 Å and 2 Se at 2.57 Å. At a charge of −1, it has 2 S at 2.54 Å, 2 Se at 2.60 to 3.09 Å and 2 Cu at 2.68 to 2.71 Å, where Mg had 2 S at 2.48 Å and 2 Se at 2.57 Å, and lies 0.9 Å off the site.", "With self-interaction taken out, the study in r²SCAN traps an electron 0.48 eV from the conduction-band bottom, at a charge of 0. Methods can differ by half an eV or more on such a carrier, even on one structure.", "No starting structure put a second electron into the first one's distortion, so a state with two may lie lower than any here, which would deepen its level or add one."]}, "run_times": {"this_property": ["Our DFT code, r²SCAN DFPT permittivity and Born charges with their ground state (8 atoms, 96 k-points, further k-points of its own for the field's response): 27 s on 16 vCPUs (AMD EPYC).", "Our DFT code, RPA@r²SCAN dielectric matrix at one q-point with its ground state (8 atoms, 4 k-points, 673 empty bands, 150 eV screening cutoff): 20 s on 16 vCPUs (AMD EPYC).", "Our DFT code, DD-RSH-CAM single point (8 atoms, 4×4×4 k-mesh): 44 s on 16 vCPUs (AMD EPYC).", "Our DFT code, DD-RSH-CAM's screened stand-in single point with band energies (8 atoms, 4×4×4 k-mesh, bands at 3 k-points): 67 s on 16 vCPUs (AMD EPYC).", "Our DFT code, r²SCAN single point (8 atoms, 4×4×4 k-mesh): 8 s on 4 vCPUs (AMD EPYC).", "Our DFT code, HSE06 single point with band energies (8 atoms, 4×4×4 k-mesh, bands at 3 k-points): 46 s on 16 vCPUs (AMD EPYC).", "Our DFT code, r²SCAN single point with band energies (8 atoms, 128 k-points, bands at 4 k-points): 9 s on 4 vCPUs (AMD EPYC).", "Our DFT code, r²SCAN DFPT Γ-point phonons, permittivity and Born charges with their ground state (8 atoms, 96 k-points, further k-points of its own for the field's response): 42 s on 16 vCPUs (AMD EPYC).", "pydefect, finite-size charge corrections, 15 runs: 2 to 3 s each on 4 vCPUs (AMD EPYC), summing to 39 s.", "Its runs, timed or not, include those on the perfect crystal, and the semilocal search for the defect's structures."]}}